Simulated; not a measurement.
{"formula": "Li5MoBr8", "space_group": "Cmmm", "property": "refractive index and optical absorption", "method": {"name": "r²SCAN+U by independent particles, moved to HSE06's gap, without excitons, local fields, phonons or spin–orbit coupling", "program": "dft", "known_error": "We have no test on magnets, and in our tests on 54 other crystals with direct gaps over 1.2 eV, it missed the refractive index measured below the gap by 3% on average."}, "notes": ["In a magnet one shift for all transitions is crude, and those within an ion's own shell, which colour many such crystals, are missing.", "The onsets share the error of HSE06's gap. In our one test on a magnet of a 4d or 5d metal HSE06's gap was about 2 eV wider than the measured one, and in 44 magnetic insulators of 3d metals it missed by 0.7 eV on average.", "The remaining notes are on the crystal's structure and ground state.", "The gap in r²SCAN+U may be too narrow, but a U on Mo or W can also open a gap in a crystal that is really a metal.", "r²SCAN+U can choose the wrong magnetic order, or give one to a crystal that really has none."], "caution": "Some of these results are doubtful; see the notes after them.", "values": {"refractive_index_at_long_wavelengths": 1.93, "electronic_permittivity": 3.72, "refractive_index_at_589_nm": 1.99, "refractive_index_at_589_nm_by_polarisation": {"along a": 1.98, "along b": 1.98, "along c": 2.0}, "birefringence_at_long_wavelengths": 0.012, "birefringence_at_589_nm": 0.015, "abbe_number": 21, "onset_of_direct_absorption_at_1_per_μm_eV": 3.72, "onset_above_band_gap_eV": 0.0, "onset_of_direct_absorption_at_10_per_μm_eV": 4.12, "direct_absorption_at_589_nm_per_μm": 0, "efficiency_of_an_ideal_solar_cell_0.5_μm_thick_by_direct_absorption_percent": 0.4}, "structure": {"cell": {"a": 7.788, "b": 10.944, "c": 7.785}, "sites": [["Li", "2a", 0, 0, 0], ["Li", "8m", 0.25, 0.25, 0.2311], ["Mo", "2d", 0, 0, 0.5], ["Br", "4i", 0, 0.2483, 0], ["Br", "4j", 0, 0.2406, 0.5], ["Br", "8o", 0.2382, 0, 0.2603]], "relaxed_in": "r²SCAN+U (U = 2.7 eV on Mo)", "starting_structure": "a calculated one, made by putting other elements into a structure from the Materials Project or the Crystallography Open Database and relaxing it with the learned potential PET-OMat"}, "ground_state": {"method": "r²SCAN+U", "program": "dft", "energy_above_hull_meV_per_atom": 0, "magnetic_order": "antiferromagnetic", "kind_of_order_is_decided_in_this_method": false}, "notes_on_the_results": {"notes": ["Every transition is moved up by 0.10 eV, which makes the least direct gap 3.71 eV, as in HSE06. That is also its band gap.", "The transition across r²SCAN+U's least direct gap is forbidden or nearly so: its Kane energy 2|p|²/m is under 0.01 eV. The first transition at that point whose mean Kane energy is 1 eV or more lies 1.43 eV higher.", "The polarisations' onsets lie close together: their spread, from where one reaches 1 per μm to where all do, is 0.05 eV.", "Up to 11 eV, the mean ε₂, smoothed by 0.1 eV, has peaks of 2.9 at 5.3 eV, 5.9 at 8.7 eV and 6.1 at 10.1 eV.", "The order of its spins splits polarisations that the given structure makes alike, so the spread of the onsets is unsure, and the birefringence may owe something to that order.", "The remaining notes are on the crystal's structure and ground state.", "The magnetic order is undecided, since the lowest states are too close to rank with confidence.", "The gap depends on the order: in r²SCAN+U and on the same k-points, another state, with a net moment of 3.0 μB per formula unit, has a gap that is 0.28 eV narrower."]}, "run_times": {"this_property": ["HSE06 single point with band energies (28 atoms, 12 k-points, bands at 5 k-points, spin-polarised): 52 s on 32 vCPUs (Intel Xeon).", "PBEsol+U single point (28 atoms, 9 k-points, spin-polarised): 9 s on 4 vCPUs (AMD EPYC 9R45).", "HSE06 single point (28 atoms, 12 k-points, spin-polarised): 13 s on 32 vCPUs (AMD EPYC).", "r²SCAN+U single point with independent-particle optics (28 atoms, 64 k-points, 32-point k-mesh for the optics, 217 bands, k·p interpolation between the k-points, spin-polarised): 3.2 min on 16 vCPUs (Intel Xeon).", "r²SCAN+U single point with independent-particle optics (28 atoms, 64 k-points, 1 k-point for the optics, 72 empty bands, spin-polarised): 72 s on 16 vCPUs (Intel Xeon).", "Together these used 1.8 vCPU-hours."]}}